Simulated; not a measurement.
{"formula": "Ti2NbSnN", "space_group": "Cmcm", "property": "relaxed structure and formation energy", "method": {"name": "r²SCAN", "program": "dft", "known_error": "On compounds other than oxides and halides in our tests, it missed measured formation enthalpies by 0.06 eV per atom and volumes by 1.6% on average. Its competing phases and elements may have used any of our builds. Put on one zero, their energies agreed within 0.13 meV per atom in nine of ten, but about one magnetic run in fifty ended in another state."}, "notes": ["A learned potential took the relaxation's first steps, and DFT finished it. No distortion of lower symmetry was looked for, except any that an order of spins or orbitals brings, so the crystal may be unstable against one.", "The values with spin–orbit coupling rest on a further run, with no atom moved. All the others leave it out.", "The hull is built from a list of measured and predicted phases of these elements, in the same method. Most of those were relaxed by a learned potential and then loosely by DFT, which in a few left the potential's cell as it was.", "In our tests the cohesive energies of 22 transition metals missed by 0.4 eV per atom on average, and a compound carries its elements' errors in proportion.", "The states at the Fermi level are averaged over about 0.1 eV.", "Our list of phases has no other structure of this formula, so none was compared."], "structure": {"cell": {"a": 3.134, "b": 11.207, "c": 8.677}, "sites": [["Ti", "8f", 0, 0.3816, 0.028], ["Nb", "4c", 0, 0.0279, 0.25], ["Sn", "4c", 0, 0.749, 0.25], ["N", "4a", 0, 0, 0]], "relaxed_in": "r²SCAN", "before_relaxation": {"source": "a calculated one, made by putting other elements into a structure from the Materials Project or the Crystallography Open Database and relaxing it with the learned potential PET-OMat", "space_group": "Cmcm", "cell": {"a": 3.127, "b": 11.097, "c": 8.877}, "sites": [["Ti", "8f", 0, 0.3793, 0.0265], ["Nb", "4c", 0, 0.025, 0.25], ["Sn", "4c", 0, 0.75, 0.25], ["N", "4a", 0, 0, 0]]}}, "values": {"formation_energy_eV_per_atom": -0.942, "energy_above_hull_meV_per_atom": 53, "cohesive_energy_eV_per_atom": 5.71, "band_gap_eV": 0.0, "states_at_fermi_level_per_eV_per_atom": 0.58, "unenhanced_sommerfeld_coefficient_mJ_per_K2_per_mol_of_atoms": 1.37, "density_g_per_cm3": 7.0, "volume_Å3_per_atom": 15.24, "magnetic_order": "none", "formation_energy_with_spin_orbit_eV_per_atom": -0.943, "band_gap_with_spin_orbit_eV": 0.0, "states_at_fermi_level_with_spin_orbit_per_eV_per_atom": 0.58, "dimensions_of_bonding": 3, "is_polar": false, "nearest_neighbours_Å": {"Ti–N": 2.07, "Nb–N": 2.19, "Ti–Sn": 2.82}, "neighbours": {"Ti": "2 N at 2.07 Å (99° apart), 5 Ti (1 at 2.70, 2 at 3.13 and 2 at 3.38 Å), 3 Sn (1 at 2.82 and 2 at 2.89 Å) and 4 Nb (2 at 2.98 and 2 at 3.05 Å)", "Nb": "2 N at 2.19 Å (164° apart), 3 Sn (2 at 2.93 and 1 at 3.13 Å), 8 Ti (4 at 2.98 and 4 at 3.05 Å) and 2 Nb at 3.13 Å", "Sn": "6 Ti (2 at 2.82 and 4 at 2.89 Å), 3 Nb (2 at 2.93 and 1 at 3.13 Å) and 2 Sn at 3.13 Å", "N": "4 Ti at 2.07 Å and 2 Nb at 2.19 Å [NTi₄Nb₂ octahedron, angles 81 to 99°]"}, "lowest_mixture_of_other_formulas": [{"formula": "Ti3SnN", "space_group": "Cmcm", "share_of_atoms": 0.444, "formation_energy_eV_per_atom": -1.076, "structure_is_from": "OQMD"}, {"formula": "Ti6N5", "space_group": "C2/m", "share_of_atoms": 0.244, "formation_energy_eV_per_atom": -1.854, "structure_is_from": "Alexandria"}, {"formula": "Nb6Sn5", "space_group": "Immm", "share_of_atoms": 0.163, "formation_energy_eV_per_atom": -0.183, "structure_is_from": "the Materials Project"}, {"formula": "Nb3Sn", "space_group": "Pm-3n", "share_of_atoms": 0.148, "formation_energy_eV_per_atom": -0.226, "structure_is_from": "the Materials Project"}], "energy_above_that_mixture_meV_per_atom": 53}, "notes_on_the_results": {"notes": ["The formation energy is relative to ω-Ti (lower in r²SCAN than its usual form), bcc Nb, grey Sn and N₂ molecules.", "No lower state came from starting with parallel or opposed spins."]}, "run_times": {"relaxation_and_ground_state": ["The learned potential PET-MAD, first guess at the structure, which DFT may not use (10 atoms): 8 s on 4 vCPUs (AMD EPYC).", "r²SCAN single point, 7 runs (10 atoms): from 11 s (240 k-points, light settings) to 27 s (648 k-points) on 4 vCPUs (AMD EPYC), summing to 2.3 min.", "r²SCAN single point, 4 runs (20 atoms, 120 k-points, spin-polarised, light settings): 15 to 24 s each on 16 vCPUs (AMD EPYC), summing to 72 s.", "r²SCAN relaxation, 2 runs (10 atoms): 14 s (288 k-points, 8 steps) and 20 s (648 k-points, 6 steps) on 16 vCPUs (AMD EPYC).", "r²SCAN single point with band energies (10 atoms, 324 k-points, bands at 286 k-points): 14 s on 16 vCPUs (AMD EPYC).", "r²SCAN single point with density of states (10 atoms, 144 k-points, 1,152-point k-mesh for the density of states): 7 s on 16 vCPUs (AMD EPYC).", "r²SCAN+SOC single point with density of states (10 atoms, 144 k-points, 1,152-point k-mesh for the density of states): 31 s on 16 vCPUs (AMD EPYC).", "Together these used 52 vCPU-minutes."]}}